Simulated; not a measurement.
{"formula": "As2Se3", "space_group": "P2_1/c", "property": "point defect", "of": {"defect": "V on As's site", "site": ["As", "4e", 0.374, 0.1972, 0.7646]}, "method": {"name": "r²SCAN+rVV10 supercell at one k-point, searched from several starting structures in PBEsol, corrected for its size, and set against HSE06's band edges", "program": "VASP 6.6.1, with our DFT code for the band edges and the permittivity, and pydefect 0.10.1 for the correction", "known_error": "Twenty-nine levels of Ti to Cu, nearly all in tetrahedral semiconductors, were 0.2 eV from measured ones on average, but both in gaps of over 3.5 eV were 0.8 too high; formation energies were 0.5 eV off for Schottky and Frenkel pairs, nearly all in halides, and a like calculation of neutral oxygen vacancies was 0.8 eV off."}, "notes": ["Only the nearest neighbours are listed, so longer bonds may be left out. An element's sites are numbered in the order in which the structure lists them.", "The remaining notes are on the crystal's structure and ground state.", "The gap in r²SCAN+rVV10 is typically 20 to 30% too narrow, by our tests."], "caution": "Some of these results are doubtful; see the notes after them.", "values": {"stable_charges": null, "transition_levels": null, "formation_energy_with_fermi_level_at_valence_band_top_eV": null, "formation_energy_with_fermi_level_in_mid_gap_eV": null}, "structure": {"cell": {"a": 4.327, "b": 10.001, "c": 12.799, "beta": 109.23}, "sites": [["As", "4e", 0.1074, 0.1756, 0.4892], ["As", "4e", 0.374, 0.1972, 0.7646], ["Se", "4e", 0.1291, 0.6195, 0.5972], ["Se", "4e", 0.3164, 0.0914, 0.3468], ["Se", "4e", 0.4409, 0.7022, 0.3782]], "relaxed_in": "r²SCAN+rVV10", "starting_structure": "a measured one from the Crystallography Open Database"}, "ground_state": {"method": "r²SCAN+rVV10", "program": "our DFT code", "energy_above_hull_meV_per_atom": 0, "magnetic_order": "none"}, "notes_on_the_results": {"notes": ["Charges from +2 to −4 were calculated, in a supercell of 60 atoms whose images lie 10.0 Å apart. There, at one mean-value k-point, away from Γ, VASP relaxed 64 defect structures with PBEsol, and then, with r²SCAN+rVV10, the best at each charge that the defect held. A relaxation stops, often at its first step in the second functional, once it is predicted to gain under 4 meV more in the first or 8 meV in the second, and that gain is counted. One that runs out of steps may have up to 50 meV left. The size correction (after Kumagai and Oba) uses a static permittivity of 7.4 to 14.9 by axis. Each of two sites of As had its own search through the charges. The numbers here are for the site As2, on which the defect costs least in r²SCAN+rVV10, to within 0.05 eV, at a charge of 0.", "The band edges are HSE06's, by our DFT code, 2.0 eV apart. Aligned by the mean electrostatic potential, HSE06's valence-band top lies 0.24 eV below r²SCAN+rVV10's, and its conduction-band bottom 0.27 eV above r²SCAN+rVV10's, whose gap is 1.49 eV with the supercell's settings. Unless it is said below, a deep level stays put while those edges move, so its depth changes by that edge's shift.", "The defect's levels aren't settled, since at a charge of −4 the whole cell rearranged. Started from the same rearrangement, the perfect supercell gains nothing that matters in PBEsol, so the rearrangement is the defect's own, and reaches too far for this cell.", "The study goes on without counting those runs of the defect, so none of the numbers below is settled. That leaves no calculated state at a charge of −4, though one there may be stable. It may lie far lower, so any formation energy below may be far too high, and any charge beyond those that were calculated is a guess. As the Fermi level rises through the gap, the defect's charge goes from +1 to 0, then −1. (+1/0) lies 0.56 eV above the valence-band top and 1.44 eV below the conduction-band bottom. (0/−1) lies 1.30 eV above the valence-band top and 0.70 eV below the conduction-band bottom.", "At a charge of +1, with one unpaired electron and 77% of the atoms' spin on one V, it has 4 Se at 2.32 to 2.50 Å, where As had 3 Se at 2.41 to 2.44 Å, and lies 0.5 Å off the site, and one Se atom has moved 0.8 Å towards the defect's site. At a charge of 0, with two unpaired electrons and 87% of the atoms' spin on one V, it has 4 Se at 2.40 to 2.54 Å, where As had 3 Se at 2.41 to 2.44 Å, and lies 0.4 Å off the site, and one Se atom has moved 0.8 Å towards the defect's site. At a charge of −1, with three unpaired electrons and 89% of the atoms' spin on one V, it has 5 Se at 2.54 to 3.01 Å, where As had 3 Se at 2.41 to 2.44 Å, and lies 0.3 Å off the site.", "Formation energy, not settled: 1.52 eV with the Fermi level in mid-gap (0.95 eV at the valence-band top and 0.82 eV at the conduction-band bottom), under the conditions of growth that favour the defect most, with chemical potentials, counted from the elements at 0 K, of −2.20 eV for V and 0.00 eV for As, in equilibrium with elemental As and solid V₅Se₈ from the Materials Project.", "At a charge of −1 the defect can capture a hole from the valence-band top, which frees 1.30 eV. Its luminescence isn't settled, since its levels aren't, so these numbers are only for information. The atoms then move, by 9.2 amu^½ Å in mass-weighted distance, and give 0.18 eV to phonons, so the emission peaks at 1.12 eV. Of that relaxation, 0.03 eV is the correction for the cell's size, mostly for the ions' polarisation beyond it. The motion and its forces are only those within the cell. By the forces that set off that motion, the phonons' mean energy is 25 meV, and so the Huang–Rhys factor is 7.1. That makes the band 0.16 eV wide at half its height in the cold, and 0.23 eV at 300 K. The two states' parabolas cross 1.8 eV up, which is the classical barrier to capture without light. Any error in HSE06's gap passes into these energies.", "At a charge of −2 and −4 at least one starting structure didn't settle, or rearranged the whole cell, and is left out. Where V has a partly filled d or f shell, its levels are less sure, since r²SCAN misplaces such a shell.", "The levels on the other site are only for information, and are from r²SCAN+rVV10's energies, counted from HSE06's valence-band top. On As1 it costs 0.09 eV more in mid-gap, and has (+1/0) at 0.47 eV; (0/−1) at 1.29 eV.", "These further numbers aren't settled. A state at a charge of −4 isn't counted, since the whole cell rearranged. If it is counted, then by r²SCAN+rVV10's own states, at +2, +1, 0, −1, −2 and −4, the uncounted state at a charge of −4 misses being stable by 0.80 eV."]}, "run_times": {"this_property": ["Our DFT code, r²SCAN single point (20 atoms, 20 k-points): 11 s on 4 vCPUs (AMD EPYC).", "Our DFT code, r²SCAN single point (20 atoms, 84 k-points): 28 s on 16 vCPUs (Intel Xeon).", "Our DFT code, r²SCAN single point with band energies, 4 runs (20 atoms): from 7 s (48 k-points, bands at 4 k-points) to 19 s (20 k-points, bands at 61 k-points) on 16 vCPUs, summing to 57 s.", "Our DFT code, HSE06 single point with band energies (20 atoms, 24 k-points, bands at 6 k-points): 3.5 min on 32 vCPUs (AMD EPYC).", "Our DFT code, r²SCAN DFPT Γ-point phonons, permittivity and Born charges with their ground state (20 atoms, 45 k-points, 140-point k-mesh for the density and further k-points of its own for the field's response): 4.2 min on 16 vCPUs (AMD EPYC).", "pydefect, finite-size charge corrections, 60 runs: 2 to 4 s each on 4 vCPUs, summing to 2.3 min.", "Its runs, timed or not, include those on the perfect crystal, and any on an element, but not those behind its hull of competing phases."]}}